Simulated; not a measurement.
{"formula": "Na2PdO2", "space_group": "Immm", "property": "point defect", "of": {"defect": "Pd on Na's site"}, "method": {"name": "r²SCAN supercell at one k-point, searched from several starting structures in PBEsol, corrected for its size, and set against HSE06's band edges", "program": "VASP 6.6.1, with our DFT code for the band edges and the permittivity, and pydefect 0.10.1 for the correction"}, "notes": ["Charges from +3 to −1 were calculated, in a supercell of 60 atoms whose images lie 9.5 Å apart. There, at one mean-value k-point, away from Γ, VASP relaxed 16 defect structures with PBEsol, and then, with r²SCAN, the best at each charge that the defect held. A relaxation stops, often at its first step in the second functional, once it is predicted to gain under 4 meV more in the first or 8 meV in the second, and that gain is counted. One that runs out of steps may have up to 50 meV left. The size correction (after Kumagai and Oba) uses a static permittivity of 5.4 to 10.6 by axis.", "Where Pd has a partly filled d or f shell, its levels are less sure, since r²SCAN misplaces such a shell.", "Each charge's spin was chosen at a k-point that splits degenerate levels, and in PBEsol unless another came close there, so a higher one may be the true one. Only the nearest neighbours are listed, so longer bonds may be left out. In such a compound of Pd, HSE06's gap may be too wide as well as too narrow, and the levels' depths err with it. The edges' error also passes into the formation energies of charged states, and of those with a shallow or localised carrier.", "The remaining notes are on the crystal's structure and ground state.", "In our tests on compounds of Rh, Ir, Pd, Pt or Au with oxygen or a halogen, the gap in r²SCAN was typically 30 to 50% narrower than HSE06's, which may itself be too wide."], "caution": "Some of these results are doubtful; see the notes after them.", "structure": {"cell": {"a": 3.071, "b": 4.549, "c": 9.63}, "sites": [["Na", "4i", 0, 0, 0.3201], ["Pd", "2a", 0, 0, 0], ["O", "4j", 0.5, 0, 0.14]], "relaxed_in": "r²SCAN", "starting_structure": "a calculated one, made by putting other elements into a structure from the Materials Project or the Crystallography Open Database and relaxing it with the learned potential PET-OMat"}, "values": {"host_band_gap_eV": 3.11, "stable_charges": null, "transition_levels": [{"charges": "+1/0", "above_valence_band_eV": null, "below_conduction_band_eV": null}, {"charges": "0/-1", "above_valence_band_eV": 1.77, "below_conduction_band_eV": 1.34}], "formation_energy_with_fermi_level_at_valence_band_top_eV": {"+1": null, "0": 1.1, "-1": 2.87}, "formation_energy_with_fermi_level_in_mid_gap_eV": 1.1, "growth_for_these_energies": {"favours_the_defect": "most", "chemical_potentials_from_elements_at_0_K_eV": {"Pd": 0.0, "Na": -1.72}, "in_equilibrium_with": ["elemental Pd", "solid Na₂Pd₃O₄ from the Materials Project"]}, "opposite_growth": {"chemical_potentials_from_elements_at_0_K_eV": {"Pd": -0.78, "Na": -1.37}, "in_equilibrium_with": ["solid Na₂O from the Materials Project", "solid Na₂PdO₃ (structure by analogy)"], "adds_to_formation_energy_eV": 1.13}, "unpaired_electrons": {"+1": 0, "0": 1, "-1": 0}, "capture_of_a_carrier": {"charge_before": -1, "captures": "hole", "zero_phonon_line_eV": 1.77, "relaxation_energy_eV": 0.37, "mean_phonon_energy_meV": 38, "huang_rhys_factor": null, "classical_barrier_to_nonradiative_capture_eV": null, "emission_peak_if_radiative_eV": 1.4, "emission_width_at_300_K_eV": 0.35}}, "ground_state": {"method": "r²SCAN", "program": "our DFT code", "energy_above_hull_meV_per_atom": 0, "magnetic_order": "none"}, "notes_on_the_results": {"notes": ["Aligned by the mean electrostatic potential, HSE06's valence-band top lies 0.90 eV below r²SCAN's, and its conduction-band bottom 0.65 eV above r²SCAN's, whose gap is 1.56 eV with the supercell's settings. Unless it is said below, a deep level stays put while those edges move, so its depth changes by that edge's shift.", "At a charge of +1, it has 4 O at 2.04 to 2.51 Å, where Na had 4 O at 2.31 Å, and lies 0.3 Å off the site. At a charge of 0, with one unpaired electron and 57% of the atoms' spin on one Pd, it has 2 O at 2.10 Å, where Na had 4 O at 2.31 Å (of which 2 O are now 2.65 Å away), and lies 0.4 Å off the site. At a charge of −1, it has 2 O at 2.13 Å, where Na had 4 O at 2.31 Å (of which 2 O are now 2.85 Å away), and lies 0.5 Å off the site.", "At a charge of −1 the defect can capture a hole from the valence-band top, which frees 1.77 eV. The atoms then move, by 2.3 amu^½ Å in mass-weighted distance, and give 0.37 eV to phonons, so the emission peaks at 1.40 eV. Of that relaxation, 0.20 eV is the correction for the cell's size, mostly for the ions' polarisation beyond it. The motion and its forces are only those within the cell. By the forces that set off that motion, the phonons' mean energy is 38 meV. That makes the band 0.28 eV wide at half its height in the cold, and 0.35 eV at 300 K. The classical barrier to capture and the Huang–Rhys factor are too sensitive to the small forces that were left on the initial structure to be given. Any error in HSE06's gap passes into these energies. Stiff modes rule the phonons' mean energy, so a Huang–Rhys factor made from it would be a lower bound. This isn't the light of a transition within Pd's own d or f shells, which wasn't calculated. In our tests in GaN, this method's emission peaks were 0.15 to 0.9 eV too low.", "This method gives each carrier all of its band edge's move from r²SCAN to HSE06, or none of it, though a carrier may really take a part. Carriers that several atoms near the defect share are given none, which may leave the calculated state too low at a charge of +1 and 0. So the energy at a charge of +1 turns on that, and isn't settled. That leaves the list of stable charges and the level (+1/0) unsettled.", "These numbers aren't settled, and are only for information. The charges that came out stable are +1, 0 and −1. With the Fermi level at the valence-band top, the formation energy came out at 0.18 eV at a charge of +1. Counted from the valence-band top, the runs put the level (+1/0) at 0.92 eV.", "O₂ is taken as no richer than at 1000 K and 1 bar, and all else is at 0 K. With the Fermi level less than 0.24 eV below the conduction-band bottom its energy is below zero, so it would form until it had pushed the Fermi level back."], "on_the_method": {"known_error": "This sort of defect wasn't checked systematically, but donors' levels deeper than 0.1 eV were 0.4 eV from measured ones on average, and anion vacancies' 0.6 eV; formation energies were 0.5 eV off for Schottky and Frenkel pairs, nearly all in halides, and a like calculation of neutral oxygen vacancies was 0.8 eV off."}}, "run_times": {"this_property": ["Our DFT code, r²SCAN single point (5 atoms, 135 k-points): 7 s on 4 vCPUs (Intel Xeon).", "Our DFT code, HSE06 single point with band energies (5 atoms, 135 k-points, bands at 7 k-points): 34 s on 16 vCPUs (Intel Xeon).", "Our DFT code, r²SCAN single point with band energies (5 atoms, 384 k-points, bands at 4 k-points): 8 s on 4 vCPUs (Intel Xeon).", "Our DFT code, r²SCAN DFPT Γ-point phonons, permittivity and Born charges with their ground state (5 atoms, 240 k-points, further k-points of its own for the field's response): 12 s on 16 vCPUs (Intel Xeon).", "pydefect, finite-size charge corrections, 16 runs: 2 to 3 s each on 4 vCPUs (AMD EPYC), summing to 37 s.", "Its runs, timed or not, include those on the perfect crystal, and any on an element, but not those behind its hull of competing phases."]}}